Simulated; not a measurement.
{"formula": "NaFeF3", "space_group": "Pnma", "property": "phonon spectrum", "method": {"name": "harmonic phonons by finite displacements in r²SCAN+U", "program": "The DFT code for the forces and phonopy 4.13 for the interpolation, with our own scripts for the force constants and sums", "known_error": "In our tests of r²SCAN on magnetic insulators, mostly with a U, the highest optical frequency at Γ, without any longitudinal shift, was typically 1% from the measured one and at worst 35% (17 crystals), and the entropy, which lacks the spins' part, up to 22% too low (4)."}, "notes": ["The force constants are from frozen waves at 8 distinct wavevectors, on a superlattice that is at least 10 Å across.", "The LO–TO splitting is from Born charges and ε∞ found by perturbation theory with PBEsol+U, on the crystal as relaxed in PBEsol+U, with a U of 3.5 eV on Fe, so the longitudinal modes and the highest frequency are less sure than the rest.", "The optical frequencies at Γ are without the shift of the longitudinal modes.", "The sums over the modes are given whether or not the crystal survives to each temperature, and leave out anharmonicity, thermal expansion and the spins' part.", "An instability between the calculated wavevectors could be missed, as could a weak one to a uniform strain.", "The Debye temperature is that of a Debye spectrum with the same mean frequency, and can lie far from the usual one, which rests on the sound waves.", "The dispersion's lines are in the reciprocal axes of the conventional cell, and run from Γ up to the wave that doubles the primitive cell. A point with * is interpolated, which is least sure for the lowest branches, and can make a real mode imaginary. At ζ = 0 the longitudinal modes have their shift for that direction.", "Wavevectors q are in the reciprocal axes of the conventional cell.", "The remaining notes are on the crystal's structure and ground state.", "In our tests on five chlorides and bromides, the gap in r²SCAN with a U was up to 1.5 eV too narrow. We have tested no fluoride, whose gap may be several eV too narrow.", "r²SCAN+U can choose the wrong magnetic order, or give one to a crystal that really has none."], "structure": {"cell": {"a": 5.639, "b": 7.923, "c": 5.427}, "sites": [["Na", "4c", 0.0581, 0.25, 0.4831], ["Fe", "4a", 0, 0, 0], ["F", "4c", 0.4443, 0.25, 0.6193], ["F", "8d", 0.2069, 0.5636, 0.6868]], "relaxed_in": "r²SCAN+U (U = 2.5 eV on Fe)", "starting_structure": "a calculated one from the Materials Project"}, "values": {"has_imaginary_modes": false, "highest_frequency_cm-1": 533, "optical_frequencies_at_gamma_cm-1": [64, 71, 78, 95, 104, 111, 125, 127, 131, 132, 134, 143, 150, 151, 158, 161, 161, 167, 181, 185, 193, 200, 201, 206, 207, 210, 211, 219, 222, 230, 247, 250, 251, 257, 264, 266, 271, 271, 278, 284, 288, 294, 303, 312, 318, 328, 343, 355, 373, 375, 420, 426, 428, 431, 436, 483, 494], "highest_longitudinal_frequency_at_gamma_cm-1": 533, "frequencies_at_zone_boundary_cm-1": {"q = (0, 1/2, 0)": [46, 46, 52, 52, 79, 79, 101, 101, 110, 110, 128, 128, 134, 134, 155, 155, 159, 159, 176, 176, 181, 181, 184, 184, 188, 188, 188, 188, 222, 222, 237, 237, 245, 245, 250, 250, 255, 255, 271, 271, 280, 280, 288, 288, 298, 298, 321, 321, 342, 342, 343, 343, 423, 423, 433, 433, 459, 459, 492, 492], "q = (0, 0, 1/2)": [52, 52, 85, 85, 86, 86, 107, 107, 110, 110, 112, 112, 128, 128, 139, 139, 160, 160, 161, 161, 167, 167, 188, 188, 200, 200, 218, 218, 218, 218, 224, 224, 240, 240, 246, 246, 263, 263, 269, 269, 275, 275, 282, 282, 316, 316, 325, 325, 342, 342, 369, 369, 389, 389, 395, 395, 489, 489, 501, 501], "q = (1/2, 0, 0)": [58, 58, 82, 82, 87, 87, 98, 98, 112, 112, 127, 127, 136, 136, 137, 137, 156, 156, 157, 157, 163, 163, 186, 186, 194, 194, 220, 220, 226, 226, 235, 235, 243, 243, 248, 248, 257, 257, 263, 263, 272, 272, 290, 290, 311, 311, 322, 322, 322, 322, 374, 374, 397, 397, 399, 399, 490, 490, 512, 512], "q = (1/2, 0, 1/2)": [64, 64, 84, 84, 86, 86, 105, 105, 118, 118, 124, 124, 128, 128, 130, 130, 138, 138, 151, 151, 167, 167, 167, 167, 168, 168, 202, 202, 228, 228, 240, 240, 248, 248, 249, 249, 258, 258, 284, 284, 285, 285, 303, 303, 309, 309, 310, 310, 348, 348, 375, 375, 424, 424, 434, 434, 460, 460, 464, 464], "q = (1/2, 1/2, 0)": [73, 73, 73, 73, 92, 92, 92, 92, 117, 117, 117, 117, 134, 134, 134, 134, 155, 155, 155, 155, 182, 182, 182, 182, 211, 211, 211, 211, 234, 234, 234, 234, 248, 248, 248, 248, 255, 255, 255, 255, 279, 279, 279, 279, 306, 306, 306, 306, 350, 350, 350, 350, 399, 399, 399, 399, 503, 503, 503, 503], "q = (0, 1/2, 1/2)": [78, 78, 82, 82, 88, 88, 89, 89, 110, 110, 122, 122, 124, 124, 139, 139, 154, 154, 161, 161, 179, 179, 181, 181, 204, 204, 213, 213, 218, 218, 238, 238, 245, 245, 248, 248, 258, 258, 262, 262, 272, 272, 283, 283, 317, 317, 321, 321, 350, 350, 351, 351, 387, 387, 399, 399, 497, 497, 499, 499], "q = (1/2, 1/2, 1/2)": [87, 87, 87, 87, 100, 100, 100, 100, 110, 110, 110, 110, 119, 119, 119, 119, 143, 143, 143, 143, 164, 164, 164, 164, 206, 206, 206, 206, 235, 235, 235, 235, 246, 246, 246, 246, 269, 269, 269, 269, 283, 283, 283, 283, 331, 331, 331, 331, 342, 342, 342, 342, 428, 428, 428, 428, 470, 470, 470, 470]}, "dispersion_cm-1": {"(ζ, 0, 0)": {"ζ = 0": [0, 0, 0, 64, 71, 78, 95, 104, 124, 125, 127, 131, 132, 134, 143, 150, 151, 158, 161, 165, 168, 181, 185, 193, 200, 201, 206, 207, 210, 211, 219, 222, 230, 247, 251, 257, 261, 266, 271, 271, 278, 284, 288, 293, 294, 303, 318, 320, 328, 343, 356, 373, 375, 420, 426, 431, 436, 483, 494, 533], "ζ = 1/4*": [35, 45, 75, 79, 84, 85, 97, 99, 102, 118, 118, 123, 132, 138, 142, 145, 147, 152, 156, 172, 172, 178, 179, 182, 199, 201, 209, 215, 222, 224, 224, 235, 235, 240, 250, 252, 258, 260, 267, 269, 273, 279, 283, 297, 299, 308, 312, 317, 336, 346, 363, 372, 373, 390, 422, 425, 465, 493, 495, 528], "ζ = 1/2": [58, 58, 82, 82, 87, 87, 98, 98, 112, 112, 127, 127, 136, 136, 137, 137, 156, 156, 157, 157, 163, 163, 186, 186, 194, 194, 220, 220, 226, 226, 235, 235, 243, 243, 248, 248, 257, 257, 263, 263, 272, 272, 290, 290, 311, 311, 322, 322, 322, 322, 374, 374, 397, 397, 399, 399, 490, 490, 512, 512]}, "(0, ζ, 0)": {"ζ = 0": [0, 0, 0, 71, 78, 88, 95, 104, 111, 125, 127, 131, 132, 143, 150, 151, 152, 158, 161, 161, 167, 181, 185, 193, 201, 206, 206, 207, 210, 211, 219, 230, 240, 247, 250, 251, 257, 264, 266, 271, 271, 278, 284, 294, 303, 311, 312, 318, 328, 343, 355, 373, 420, 426, 428, 431, 436, 478, 483, 494], "ζ = 1/4*": [23, 26, 55, 65, 76, 77, 89, 104, 114, 118, 130, 131, 137, 145, 146, 148, 154, 161, 164, 170, 170, 181, 183, 190, 191, 195, 197, 204, 217, 221, 232, 235, 236, 245, 247, 254, 256, 261, 269, 271, 272, 278, 287, 288, 306, 308, 314, 321, 327, 343, 348, 363, 421, 426, 431, 435, 439, 473, 487, 494], "ζ = 1/2": [46, 46, 52, 52, 79, 79, 101, 101, 110, 110, 128, 128, 134, 134, 155, 155, 159, 159, 176, 176, 181, 181, 184, 184, 188, 188, 188, 188, 222, 222, 237, 237, 245, 245, 250, 250, 255, 255, 271, 271, 280, 280, 288, 288, 298, 298, 321, 321, 342, 342, 343, 343, 423, 423, 433, 433, 459, 459, 492, 492]}, "(0, 0, ζ)": {"ζ = 0": [0, 0, 0, 64, 71, 78, 95, 104, 111, 125, 127, 131, 132, 134, 143, 151, 158, 161, 161, 167, 170, 181, 185, 195, 200, 201, 206, 207, 210, 219, 222, 222, 230, 247, 250, 251, 257, 264, 266, 271, 274, 278, 284, 288, 303, 312, 316, 328, 343, 351, 355, 373, 375, 420, 426, 428, 431, 483, 494, 513], "ζ = 1/4*": [29, 47, 62, 73, 76, 94, 101, 105, 105, 110, 113, 126, 130, 131, 145, 148, 153, 154, 159, 160, 173, 184, 188, 191, 197, 201, 209, 213, 215, 222, 224, 233, 234, 234, 247, 254, 257, 266, 268, 269, 272, 279, 279, 284, 305, 310, 327, 335, 344, 347, 361, 369, 374, 394, 412, 416, 468, 489, 495, 510], "ζ = 1/2": [52, 52, 85, 85, 86, 86, 107, 107, 110, 110, 112, 112, 128, 128, 139, 139, 160, 160, 161, 161, 167, 167, 188, 188, 200, 200, 218, 218, 218, 218, 224, 224, 240, 240, 246, 246, 263, 263, 269, 269, 275, 275, 282, 282, 316, 316, 325, 325, 342, 342, 369, 369, 389, 389, 395, 395, 489, 489, 501, 501]}}, "density_of_states": {"bin_width_cm-1": 40, "percent_of_modes": [0, 5, 13, 13, 11, 11, 15, 9, 7, 4, 4, 2, 5, 0]}, "mean_frequency_cm-1": 235, "mean_frequency_by_element_cm-1": {"Na": 182, "Fe": 221, "F": 258}, "debye_temperature_of_the_mean_frequency_K": 451, "widest_gap_cm-1": 0, "zero_point_energy_meV_per_atom": 43.7, "vibrational_free_energy_meV_per_atom": {"50 K": 43, "100 K": 41, "200 K": 27, "298 K": 4, "600 K": -107, "1000 K": -314}, "vibrational_entropy_J_per_K_mol_atoms": {"50 K": 2.0, "100 K": 7.5, "200 K": 18.4, "298 K": 26.7, "600 K": 43.0, "1000 K": 55.5}, "isochoric_heat_capacity_J_per_K_mol_atoms": {"50 K": 4.5, "100 K": 11.8, "200 K": 19.4, "298 K": 22.0, "600 K": 24.2, "1000 K": 24.7}, "isochoric_specific_heat_at_298_K_J_per_g_K": 0.811, "mean_on_site_force_constant_N_per_m": {"Na": 52, "Fe": 201, "F": 91}, "rms_displacement_along_one_axis_at_298_K_Å": {"Na": 0.134, "Fe": 0.089, "F": 0.128}, "rms_displacement_along_one_axis_at_0_K_Å": {"Na": 0.07, "Fe": 0.043, "F": 0.069}, "rms_displacement_by_axis_at_298_K_Å": {"Na": {"a": 0.119, "b": 0.152, "c": 0.129}, "Fe": {"a": 0.085, "b": 0.092, "c": 0.09}, "F": {"a": 0.122, "b": 0.135, "c": 0.125}}}, "ground_state": {"method": "r²SCAN+U", "program": "dft", "energy_above_hull_meV_per_atom": 0, "magnetic_order": "antiferromagnetic"}, "notes_on_the_results": {"notes": ["The zone's boundary is listed only where a wave doubles the cell. The softest mode there has 45% of its kinetic energy on F, 39% on Fe and 17% on Na, and moves the atoms mostly along c.", "The spectrum has no gap wider than 6 cm⁻¹.", "The forces are those of its calculated antiferromagnetic order at 0 K."]}, "run_times": {"this_property": ["r²SCAN+U single point, 81 runs (spin-polarised): from 19 s (20 atoms, 64 k-points) to 1.8 min (40 atoms, 32 k-points) on 16 vCPUs (AMD EPYC), summing to 91 min.", "PBEsol+U single point, 5 runs (20 atoms, spin-polarised): from 6 s to 33 s (both of those: 24 k-points, light settings) on 4 vCPUs, summing to 1.8 min.", "PBEsol+U search for the lowest filling of the orbitals, 2 runs (20 atoms, 18 k-points, spin-polarised, light settings): 12 to 74 s each on 4 vCPUs (Intel Xeon 6975P-C).", "PBEsol+U relaxation (20 atoms, 36 k-points, spin-polarised, 7 steps): 38 s on 4 vCPUs (AMD EPYC).", "PBEsol+U single point with band energies (20 atoms, 150 k-points, bands at 91 k-points, spin-polarised): 19 s on 16 vCPUs (AMD EPYC).", "PBEsol+U single point with band energies (20 atoms, 150 k-points, bands at 5 k-points, spin-polarised): 38 s on 4 vCPUs (Intel Xeon 6975P-C).", "PBEsol+U DFPT permittivity and Born charges with their ground state (20 atoms, 72 k-points, further k-points of its own for the field's response, spin-polarised): 7.8 min on 4 vCPUs (Intel Xeon 6975P-C).", "phonopy, phonon spectrum and thermal properties from given force constants (20 atoms): 5 s on 4 vCPUs (AMD EPYC).", "phonopy, phonon density of states from given force constants (20 atoms): 3 s on 4 vCPUs (AMD EPYC).", "phonopy, phonon dispersion from given force constants (20 atoms): 2 s on 4 vCPUs (AMD EPYC).", "Together these used 25 vCPU-hours."]}}